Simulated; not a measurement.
{"formula": "LiY(CO3)2", "space_group": "C2/c", "property": "relaxed structure and formation energy", "method": {"name": "r²SCAN", "program": "dft", "known_error": "On oxides and halides in our tests, it missed measured formation enthalpies by 0.07 eV per atom and volumes by 1% on average. Its competing phases and elements may have used any of our builds. Put on one zero, their energies agreed within 0.13 meV per atom in nine of ten, but about one magnetic run in fifty ended in another state."}, "notes": ["A learned potential took the relaxation's first steps, and DFT finished it. No distortion of lower symmetry was looked for, except any that an order of spins or orbitals brings, so the crystal may be unstable against one.", "The hull is built from a list of measured and predicted phases of these elements, in the same method. Most of those were relaxed by a learned potential and then loosely by DFT, which in a few left the potential's cell as it was.", "In our tests the cohesive energies of 22 transition metals missed by 0.4 eV per atom on average, and a compound carries its elements' errors in proportion.", "A label such as O1 counts that element's sites, in the structure's order.", "The formation energy is relative to bcc Li, hcp Y (ferromagnetic in r²SCAN, unlike the real metal; the moments lower that metal by about 40 meV per Y atom), graphite and O₂ molecules.", "Our list of phases has no other structure of this formula, so none was compared.", "The gap in r²SCAN is typically 20 to 30% too narrow, by our tests."], "values": {"formation_energy_eV_per_atom": -2.31, "energy_above_hull_meV_per_atom": 0, "cohesive_energy_eV_per_atom": 6.11, "band_gap_eV": 5.49, "gap_is_direct": false, "least_direct_gap_eV": 5.76, "density_g_per_cm3": 3.5, "volume_Å3_per_atom": 10.23, "magnetic_order": "none", "dimensions_of_bonding": 3, "is_polar": false, "nearest_neighbours_Å": {"C–O": 1.27, "Li–O": 1.85, "Y–O": 2.36}, "neighbours": {"Li": "4 O (2 at 1.85 and 2 at 1.93 Å) [LiO₄, with angles of 94, 95, 114 and 139°]", "Y": "10 O at 2.36 to 2.66 Å", "C": "3 O (1 at 1.27, 1 at 1.28 and 1 at 1.29 Å)", "O1": "1 C at 1.27 Å, 1 Li at 1.85 Å and 1 Y at 2.36 Å", "O2": "1 C at 1.29 Å, 1 Li at 1.93 Å and 2 Y at 2.49 and 2.66 Å", "O3": "1 C at 1.28 Å and 2 Y at 2.37 and 2.54 Å"}, "shortest_distances_of_other_pairs_Å": {"Y–C": 2.95, "Li–Y": 3.35}, "lowest_mixture_of_other_formulas": [{"formula": "Y2(CO3)3", "space_group": "I2_13", "share_of_atoms": 0.7, "formation_energy_eV_per_atom": -2.433, "structure_is_by_analogy": true}, {"formula": "Li2CO3", "space_group": "C2/c", "share_of_atoms": 0.3, "formation_energy_eV_per_atom": -2.024, "structure_is_from": "the Materials Project"}], "energy_above_that_mixture_meV_per_atom": 0}, "structure": {"cell": {"a": 9.701, "b": 7.593, "c": 6.697, "beta": 123.93}, "sites": [["Li", "4e", 0, 0.2461, 0.25], ["Y", "4e", 0, 0.8045, 0.25], ["C", "8f", 0.2288, 0.449, 0.6296], ["O", "8f", 0.1184, 0.3306, 0.5627], ["O", "8f", 0.1193, 0.0746, 0.1902], ["O", "8f", 0.1987, 0.4049, 0.0182]], "relaxed_in": "r²SCAN", "before_relaxation": {"source": "a guess, made by putting other elements into another crystal's structure, and relaxing or resizing it with learned potentials", "space_group": "C2/c", "cell": {"a": 9.766, "b": 7.61, "c": 6.669, "beta": 124.54}, "sites": [["Li", "4e", 0, 0.2465, 0.25], ["Y", "4e", 0, 0.8051, 0.25], ["C", "8f", 0.2285, 0.4494, 0.6311], ["O", "8f", 0.1166, 0.3338, 0.5634], ["O", "8f", 0.1186, 0.077, 0.1893], ["O", "8f", 0.1995, 0.4039, 0.0208]]}}, "notes_on_the_results": {"notes": ["Through its 4 O, Li shares edges with 3 Y, and corners with 4 C. Through its 10 O, Y shares edges with 3 Li, 4 Y and 2 C, and corners with 6 C. Through its 3 O, C shares an edge with 1 Y, and corners with 2 Li and 3 Y.", "The relaxed crystal is itself among the listed phases, one built by analogy with a form of LiLaC₂O₆.", "No moments survive from a start with parallel spins.", "The band gap is indirect, from the zone-boundary point k = (1, 0, 0) to a point near k = (0.28, 0, −0.12). The least direct gap lies at a point near k = (0.59, 0, −0.24). Here k is in the reciprocal axes of the conventional cell."]}, "run_times": {"relaxation_and_ground_state": ["The learned potential PET-MAD, first guess at the structure, which DFT may not use (20 atoms): 18 s on 4 vCPUs (Intel Xeon).", "r²SCAN single point (20 atoms, 48 k-points, spin-polarised): 14 s on 4 vCPUs (Intel Xeon).", "r²SCAN single point (20 atoms, 192 k-points): 11 s on 16 vCPUs (Intel Xeon).", "r²SCAN relaxation (20 atoms, 48 k-points, 6 steps): 4 s on 16 vCPUs (AMD EPYC).", "r²SCAN single point with band energies (20 atoms, 48 k-points, bands at 96 k-points): 6 s on 16 vCPUs (AMD EPYC).", "r²SCAN single point with band energies (20 atoms, 48 k-points, bands at 27 k-points): 12 s on 4 vCPUs (Intel Xeon).", "Together these used 8.5 vCPU-minutes."]}}